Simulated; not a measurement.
{"formula": "Co2GaGe", "space_group": "P4/mmm", "property": "orbital make-up of the electronic states", "method": {"name": "r²SCAN, with Löwdin's projections of the states", "program": "our DFT code", "known_error": "In our tests on 61 crystals, our DFT code and VASP agreed within 0.05 eV on a centre and 1 point on a share nine times in ten, but another choice of orbitals often changes a share by 10 to 60% of itself, and typically moves a centre by 0.1 eV, or by 0.3 for an early metal's d and 0.7 for a metal's p."}, "notes": ["Our DFT code projects the states on free atoms' orbitals, made orthogonal by Löwdin's method, and our own script averages over energy, so counts and shares are approximate.", "A shell's centre is the mean energy of the middle 80% of its filled states, over all its element's atoms, and its marks are the means around their 10% and 90% points. Its count includes its share of the bonds, so a formally empty shell has one too.", "Energies are from the Fermi level, and states are counted down to −12 eV, or −17 for Ga 4s, Ga 4p, Ge 4s and Ge 4p. A shell may have gaps between its marks, so its centre is a mean and needn't be a level. Weight in a distant band can pull a mark far out, and the centre too.", "Densities of states are of both spins, and are converged to about 5%, except beside narrow peaks and in dips. Those at the Fermi level are averaged over about 0.1 eV, so beside a steep edge they take in its tail.", "The rest of the states lies in shells that aren't named, such as most elements' outer s, or in no orbital, as between the atoms. Most metals' empty p shells aren't projected on, so their neighbours' counts and shares take in part of that weight.", "The remaining notes are on the crystal's structure and ground state.", "r²SCAN puts the magnetic metals Cr, Fe and Co too low in energy beside many of their compounds, so one that has been made can seem unstable, most of all where that element is among its competing phases.", "r²SCAN can give a metal moments that are too large, or that the real one lacks, and can choose the wrong order."], "values": {"filled_shells": {"Co 3d": {"electrons_per_atom": 8.0, "centre_eV": -1.97, "lower_mark_eV": -4.3, "upper_mark_eV": -0.8}, "Ga 4s": {"electrons_per_atom": 1.1, "centre_eV": -7.84, "lower_mark_eV": -10.8, "upper_mark_eV": -4.0}, "Ga 4p": {"electrons_per_atom": 2.4, "centre_eV": -4.74, "lower_mark_eV": -9.8, "upper_mark_eV": -1.4}, "Ge 4s": {"electrons_per_atom": 1.3, "centre_eV": -10.01, "lower_mark_eV": -13.0, "upper_mark_eV": -4.6}, "Ge 4p": {"electrons_per_atom": 2.9, "centre_eV": -5.2, "lower_mark_eV": -9.7, "upper_mark_eV": -1.8}}, "states_at_the_fermi_level_per_eV_per_atom": 0.3, "mean_states_per_eV_per_atom_in_ranges_from_the_fermi_level": {"−1.5 to 0 eV": 1.16, "−0.3 to 0 eV": 0.39, "0 to 0.3 eV": 0.27, "0 to 1.5 eV": 0.45}, "shares_at_the_fermi_level_percent": {"Co 3d": 63, "Ga 4p": 12, "Ge 4p": 10, "Ge 4s": 5, "Ga 4s": 3, "the rest": 7}, "states_at_the_fermi_level_per_eV_per_atom_of_its_element": {"Co 3d": 0.38, "Ga 4s": 0.034, "Ga 4p": 0.14, "Ge 4s": 0.058, "Ge 4p": 0.13}}, "structure": {"cell": {"a": 2.869, "c": 5.744}, "sites": [["Co", "2g", 0, 0, 0.259], ["Ga", "1c", 0.5, 0.5, 0], ["Ge", "1d", 0.5, 0.5, 0.5]], "relaxed_in": "r²SCAN", "starting_structure": "a calculated one from the Alexandria database"}, "ground_state": {"method": "r²SCAN", "program": "our DFT code", "energy_above_hull_meV_per_atom": 90, "magnetic_order": "ferromagnetic"}, "notes_on_the_results": {"notes": ["Within 1.5 eV of the Fermi level the density of states, per eV and atom and averaged over about 0.1 eV, is highest (2.28) at −1.45 eV. It stays above half of that from −2.03 to −0.68 eV, which reaches beyond those 1.5 eV. Within 1.5 eV of the Fermi level it is lowest (0.18) at +0.60 eV."]}, "run_times": {"this_property": ["Our DFT code, r²SCAN single point with density of states (4 atoms, 864 k-points, 6,348-point k-mesh for the density of states, spin-polarised): 63 s on 4 vCPUs (AMD EPYC)."]}}